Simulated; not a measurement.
{"material": "amorphous Al₈₆Hf₁₄ oxide", "nominal_atomic_percent": {"Al": 33.46, "Hf": 5.45, "O": 61.09}, "how_its_cells_were_made": "The learned potential PET-MAD-S 1.6 cooled 6 melts of about 102 atoms (starting temperature 3000 to 3700 K) at 67 to 81 K/ps, with its pressure corrected to DFT's, to 45% of their starting temperature, and then to 300 K in a few ps. VASP, in r²SCAN+rVV10 without spin, then relaxed each glass's atoms and volume at 0 K. Springs kept the hot anions from pairing. So fast a quench leaves more disorder than a real glass has, and the composition may really crystallise or unmix.", "cell": "Number 5 of 6. One cell's values scatter about the glass's.", "atoms_in_the_cell": {"Al": 34, "Hf": 6, "O": 63}, "structure": {"method": "A learned potential's quench, last relaxed in r²SCAN+rVV10 by our DFT code.", "cubic_cell_side_angstrom": 10.438, "positions_angstrom": {"Al": [[8.89, 4.02, 0.57], [0.92, 3.64, 4.89], [9.18, 5.99, 5.84], [5.54, 6.44, 9.72], [10.18, 6.14, 9.89], [6.53, 7.54, 4.68], [2.09, 2.59, 7.83], [4.72, 7.02, 1.97], [7.07, 5.79, 2.32], [3.57, 4.52, 6.05], [8.05, 7.59, 8.34], [9.4, 7.91, 3.44], [5.44, 10.43, 5.52], [1.61, 6.7, 4.76], [4.67, 3.92, 9.24], [5.45, 8.79, 7.62], [6.12, 3.02, 1.35], [0.19, 8.09, 7.24], [0.86, 1.34, 3.55], [2.92, 9.7, 3.85], [8.31, 0.09, 7.24], [8.06, 8.06, 0.93], [3.11, 9.81, 8.1], [5.88, 0.76, 9.75], [1.66, 3.6, 10.14], [3.71, 7.74, 6.1], [8.61, 2.89, 5.44], [5.74, 3.0, 4.46], [9.76, 1.46, 9.03], [1.11, 0.28, 6.42], [3.75, 9.36, 0.76], [5.97, 2.68, 7.25], [7.8, 4.65, 8.24], [8.18, 10.38, 4.39]], "Hf": [[3.46, 3.7, 2.62], [0.85, 9.51, 0.92], [2.54, 7.02, 9.45], [5.81, 0.1, 2.38], [1.28, 5.8, 1.93], [8.69, 0.59, 1.09]], "O": [[10.2, 2.29, 4.55], [7.12, 9.54, 0.82], [7.34, 3.6, 4.45], [9.0, 8.79, 7.47], [8.16, 1.09, 5.69], [4.13, 9.59, 6.39], [6.64, 9.37, 4.3], [1.52, 9.15, 7.08], [4.33, 4.09, 4.5], [1.41, 5.32, 9.99], [0.56, 7.17, 3.3], [9.92, 5.28, 1.21], [2.44, 0.96, 7.43], [2.9, 6.13, 6.02], [10.1, 0.83, 7.31], [7.97, 0.8, 8.85], [4.86, 10.04, 8.81], [1.54, 5.04, 3.95], [5.32, 2.41, 2.83], [4.65, 0.43, 0.74], [6.35, 7.7, 8.73], [3.61, 7.94, 7.95], [1.2, 7.45, 0.71], [0.68, 2.67, 8.94], [6.37, 4.88, 9.21], [8.73, 7.3, 9.94], [9.76, 4.36, 5.65], [4.67, 3.74, 0.76], [10.18, 0.04, 10.04], [7.65, 3.29, 7.14], [9.25, 2.37, 0.25], [4.83, 8.76, 2.26], [8.22, 6.97, 4.76], [9.51, 9.34, 4.42], [0.57, 7.12, 8.61], [9.45, 8.98, 1.67], [1.81, 3.7, 1.43], [2.14, 2.56, 3.67], [0.23, 6.94, 5.91], [2.43, 9.43, 9.85], [5.56, 1.79, 5.77], [4.44, 0.19, 3.98], [4.06, 7.64, 0.28], [3.04, 3.18, 9.16], [2.05, 3.54, 6.33], [8.28, 7.02, 2.33], [4.75, 3.98, 7.22], [7.77, 0.78, 2.91], [2.82, 8.08, 4.56], [6.65, 9.87, 6.84], [0.17, 0.74, 2.08], [5.49, 7.49, 6.08], [1.59, 0.17, 4.69], [5.84, 6.47, 3.41], [7.43, 4.2, 1.6], [9.12, 4.71, 9.39], [6.79, 1.55, 0.74], [2.49, 9.71, 2.1], [6.2, 6.56, 0.94], [3.39, 5.81, 2.19], [4.01, 5.64, 9.28], [5.56, 2.29, 8.9], [8.26, 6.13, 7.36]]}}, "density": {"method": "The volume that VASP's r²SCAN+rVV10 gave after the learned potential's quench.", "known_error": "It was 4% from the measured density (root mean square) in 45 oxide glasses and dense films.", "g_per_cm3": 4.38}, "thermal_conductivity": {"method": "Calculated by the harmonic theory of Allen and Feldman, in r²SCAN+rVV10 without spin, by our plane-wave PAW DFT code. That relaxed the cell's atoms again at its volume, to 0.003 eV/Å, and found its force constants by perturbation theory, at 500 eV and Γ. They were interpolated to 4×4×4 wavevectors, with the long-ranged forces of the Born charges. A mode's diffusivity sums its couplings to the others by the heat flux, and we gave that sum's delta function a Gaussian's standard deviation of 1.4 meV, which is four spacings of the lower half of the modes. The modes have Bose–Einstein statistics, and the structure is frozen at every temperature. Anharmonicity, the long free paths of sound waves, any electrons' heat and a film's interfaces are left out.", "known_error": "It usually reads low, and it failed its check on films. For about 55 bulk oxide glasses at room temperature, it gave a median 0.8 of the measured value, and 0.65 to 1.1 for eight in ten. About a quarter of those were measured as diffusivities, which we multiplied by our own heat capacities. For 19 oxide and nitride films the median was 0.8 too, but that range was 0.5 to 1.6, and it predicted the changes between one laboratory's films no better than assuming none. In–Zn and In–Ga–Zn oxides read 0.45 to 0.75, and no oxide of Hf or Zr could be checked. Other temperatures are nearly unchecked, and the cold values can be much lower still, as Si₃N₄'s was at 100 K.", "at_300_k_w_per_m_k": 1.23, "along_x_y_and_z_at_300_k_w_per_m_k": [1.33, 1.17, 1.18], "by_temperature_w_per_m_k": {"100 K": 0.462, "150 K": 0.738, "200 K": 0.951, "250 K": 1.11, "300 K": 1.23, "400 K": 1.38, "500 K": 1.46, "600 K": 1.52}}, "dielectric_response": {"method": "Perturbation theory in r²SCAN+rVV10 by our DFT code, on a shifted 2×2×2 mesh, with the ions' part from the harmonic modes at Γ. One soft mode can dominate that part in a cell.", "known_error": "These weren't themselves checked against measurements. In 356 oxide cells both constants were a median 2% above those of a method in VASP, whose static constant erred by about 25% against measured oxides. That one was 1.6 to 1.8 times too high for five of nine films with much La or Zr, and only 0.4 to 0.6 of the four highest measured constants, those of Nb₂O₅, SrTa₂O₆, LaLuO₃ and a bismuth borate.", "electronic_dielectric_constant": 3.07, "static_dielectric_constant": 10.4, "mean_born_charges_e": {"Al": 2.82, "Hf": 4.44, "O": -1.94}}, "run_times": ["r²SCAN+rVV10 relaxation, perturbation theory with a field and Allen–Feldman sums in our DFT code (103 atoms): 503 s on 16 vCPUs (AMD EPYC)."]}